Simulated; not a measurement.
{"material": "amorphous SiO₂/largely crystalline HfO₂ with an oxide layer of 75% Gd and 25% Ra", "family": "dipole layers between amorphous silica and largely crystalline hafnia", "design": {"dopant": "Gd", "codopant": "Ra", "share": 25}, "added_cations_1e14_per_cm2": {"Gd": 5.44, "Ra": 1.81}, "method": "Learned potentials made this structure. NEP89 quenched the two films, and PET-MAD relaxed them, and then, with every mass set to 25 u, melted the middle of the stack at 5000 K, held it at 3200 K for 4.5 ps, cooled it to 1400 K in 9 ps and then to 100 K, and relaxed it. r²SCAN in VASP at 420 eV (PAW, Γ point, dipole correction) then relaxed it for up to 12 steps, towards 0.12 eV/Å. Atoms tagged 0 stayed where the potentials put them, and those tagged 2 moved as one body. A threshold shift is the vacuum step of a blank, which is the same stack with a layer of HfO₂, less this stack's. The learned potential is poor for open 4f shells, so it melted Y in place of Gd, and only the DFT relaxation tells the two apart. There Gd is trivalent, with its 4f electrons held in the core, so their levels are left out of the gap. Our DFT code has no PAW file of Eu, Gd or Yb with 4f in the core, so VASP calculated these cells. The undoped ones are our DFT code's.", "check_against_measurements": "This method missed its check: for six elements, differences between mean shifts were 0.32 V off, where 0.25 was allowed and predicting no change gives 0.44. That supports a large change's direction, and not its size. The other quantities are unchecked. Measured with Gd alone, in other stacks: about −0.35 V from a cap of unknown dose, though +0.11 V without the gate's silicon overlayer (Caraveo-Frescas et al., Applied Physics Letters, 2012). No measured shift was compared for Ra.", "limits": "There is no silicon channel, gate metal or fixed charge, and the layer was put at the interface by hand. The potentials have no explicit long-range electrostatics. PET-MAD's energies favour large dipoles more than r²SCAN's do, so it probably exaggerates differences between layers. The slab's free faces can set its gap. The melt's height is fixed by an assumed volume for each oxide, which the added thickness mostly repeats.", "note": "This is one small glass. Its step scatters from glass to glass by 0.6 to 1.2 V, depending on the layer, so only the mean of many is a prediction. A state's shares are of its weight inside VASP's PAW spheres, and another division would give other shares.", "zero_of_the_shifts": "The blank only adds HfO₂ to HfO₂, which should shift nothing, yet its vacuum step lies 0.26 ± 0.05 V from that of the stack with no layer, for an unknown cause. So the zero of these shifts is unsure by about that much, and those from the blank were mostly more negative than the measured ones.", "threshold_shift_of_all_cells_V": {"mean": -0.665, "standard_error": 0.073, "cells": 128, "mean_from_the_stack_with_no_layer": -0.4}, "r2SCAN": {"vacuum_step_hafnia_less_silica_eV": -0.96, "slab_gap_eV": 4.371, "highest_filled_state_shares": {"Si": 0.0, "O": 0.84, "Hf": 0.03, "Gd": 0.11, "Ra": 0.02}, "lowest_empty_state_shares": {"Si": 0.0, "O": 0.15, "Hf": 0.78, "Gd": 0.07, "Ra": 0.0}, "threshold_shift_V": -0.645, "largest_force_left_eV_per_angstrom": 0.15, "dopants": {"Gd": {"effective_coordination_number": 4.94, "oxygen_bond_angstrom": 2.256, "share_of_its_oxygens_on_Si": 0.29, "share_of_its_oxygens_on_Hf": 0.67}, "Ra": {"effective_coordination_number": 5.94, "oxygen_bond_angstrom": 2.802, "share_of_its_oxygens_on_Si": 0.0, "share_of_its_oxygens_on_Hf": 0.92}}, "Si_O_Si_bridges": 45, "oxygens_on_one_Si": 6, "O_O_bonds": 0}, "structure_from_the_learned_potentials": {"cell_angstrom": [10.5, 10.5, 30.0], "elements": "Si Si O O Si O O Si O Si Si Si O O O O Si Si O O O O Si O O O O O Si O Si O O O O O Si O Si O Si O O O O O O O O O Si O Si Si Si Si O Si O O O O O Si Si O O O O O O Si O Hf O Hf O O O O O O O O O Hf O Hf Hf O O O O O O Hf Hf O Hf Hf O O O O O O Hf Hf O Hf Hf Hf O O Hf O Hf O O Hf O Hf O O Hf Hf O Hf O O O O O O Hf O O O O Hf O Hf O O O O O Gd Gd O O O O Gd Ra Gd Ra O O Gd O O Gd", "tags": "0110000100011010001011010101101001010110101110000001011100011110110101012221211111212112122112121111211222211121222122222222121122211122112211111111111111111111111", "positions_angstrom": [[4.136, 7.156, 6.534], [8.015, 8.746, 13.377], [6.698, 9.528, 13.75], [8.192, 3.64, 8.852], [0.783, 10.255, 6.186], [3.46, 0.611, 9.218], [5.888, 6.121, 8.752], [3.955, 7.596, 12.231], [10.328, 5.417, 8.13], [1.398, 2.364, 6.679], [1.23, 7.497, 6.105], [2.119, 9.828, 12.728], [7.719, 7.1, 13.198], [1.045, 3.868, 6.255], [3.564, 4.971, 10.952], [9.166, 0.664, 9.051], [3.33, 0.616, 7.61], [4.938, 7.411, 9.149], [1.675, 0.469, 17.266], [4.761, 0.127, 7.071], [5.191, 2.966, 10.93], [9.154, 4.985, 10.925], [5.347, 4.935, 7.73], [2.742, 0.618, 11.935], [4.253, 4.158, 8.639], [9.002, 8.745, 14.697], [7.31, 9.97, 7.286], [1.408, 6.231, 9.952], [10.16, 8.225, 11.467], [4.71, 5.647, 6.414], [8.688, 3.523, 10.378], [0.608, 2.029, 8.06], [0.932, 1.259, 5.55], [1.035, 0.575, 10.125], [3.703, 7.352, 8.092], [2.591, 6.725, 12.368], [5.804, 9.42, 7.355], [2.65, 2.72, 10.281], [10.086, 5.197, 12.216], [8.168, 1.87, 6.905], [10.46, 1.505, 9.424], [9.794, 10.191, 6.782], [7.665, 2.837, 11.404], [5.926, 2.649, 13.538], [3.5, 8.976, 12.928], [0.265, 6.257, 5.661], [1.03, 7.616, 7.734], [5.348, 8.243, 6.287], [2.071, 10.156, 7.204], [5.714, 8.797, 8.858], [7.937, 3.423, 7.278], [10.067, 2.684, 10.428], [8.584, 0.428, 7.529], [2.522, 1.115, 10.429], [3.973, 3.646, 10.146], [2.157, 5.662, 11.237], [6.418, 3.913, 7.102], [10.377, 4.962, 6.568], [2.784, 7.264, 5.677], [4.423, 7.583, 10.677], [8.893, 9.075, 12.032], [6.414, 4.93, 12.238], [9.665, 4.613, 13.622], [0.256, 6.779, 8.899], [6.273, 3.291, 12.131], [1.04, 9.011, 11.795], [2.973, 2.084, 6.981], [9.917, 7.78, 9.89], [0.846, 8.879, 5.334], [1.154, 4.655, 12.06], [8.918, 4.305, 6.323], [6.422, 6.097, 13.333], [3.556, 0.305, 24.602], [10.176, 7.302, 23.138], [6.042, 2.053, 22.838], [8.85, 5.647, 20.599], [6.04, 5.552, 22.845], [4.893, 7.348, 21.008], [5.018, 0.559, 16.404], [9.955, 5.601, 18.986], [7.87, 7.629, 19.65], [3.734, 4.599, 15.517], [0.791, 9.051, 22.846], [4.979, 8.929, 18.885], [0.789, 5.553, 22.851], [5.143, 5.712, 16.334], [10.151, 0.424, 20.927], [2.263, 2.054, 24.23], [9.13, 9.602, 16.654], [8.805, 3.802, 24.607], [8.766, 2.058, 22.642], [10.007, 9.656, 18.596], [7.69, 0.055, 20.189], [3.518, 2.06, 22.646], [4.497, 2.108, 18.786], [10.176, 3.803, 23.135], [3.524, 1.9, 20.523], [1.085, 6.239, 15.232], [1.292, 1.208, 15.488], [8.674, 1.931, 20.45], [6.041, 9.052, 22.843], [9.607, 7.613, 16.868], [9.712, 2.043, 18.705], [3.517, 9.051, 22.649], [3.554, 3.802, 24.604], [8.763, 5.552, 22.65], [2.262, 5.551, 24.235], [3.618, 8.981, 20.485], [1.47, 10.182, 14.156], [9.084, 9.136, 20.372], [2.262, 9.051, 24.233], [0.884, 0.863, 19.076], [8.805, 0.305, 24.597], [8.803, 7.302, 24.608], [7.511, 9.051, 24.231], [9.993, 7.314, 21.077], [10.179, 0.303, 23.13], [6.364, 3.801, 24.656], [3.513, 5.552, 22.648], [7.513, 2.054, 24.227], [3.553, 7.302, 24.603], [4.929, 0.303, 23.132], [6.366, 0.304, 24.656], [1.113, 3.801, 24.662], [5.87, 7.143, 19.244], [7.511, 5.551, 24.233], [7.313, 9.862, 17.136], [5.652, 3.797, 19.004], [1.116, 0.304, 24.656], [1.113, 7.305, 24.666], [6.363, 7.303, 24.659], [0.562, 3.094, 15.846], [4.799, 0.307, 20.954], [4.645, 5.643, 18.512], [4.925, 3.802, 23.131], [8.765, 9.049, 22.648], [4.622, 3.682, 20.88], [2.394, 0.075, 20.136], [0.791, 2.054, 22.843], [4.926, 7.3, 23.132], [7.113, 2.45, 19.332], [8.512, 6.286, 17.769], [2.397, 7.782, 19.584], [9.583, 3.792, 21.015], [6.475, 5.594, 14.842], [8.776, 4.975, 16.388], [2.748, 2.228, 14.654], [1.807, 4.374, 14.537], [4.796, 2.501, 15.377], [9.707, 0.846, 15.891], [5.125, 7.03, 13.146], [10.237, 6.838, 12.369], [5.936, 3.781, 16.999], [5.696, 9.22, 15.649], [2.045, 8.0, 16.935], [5.966, 0.435, 18.668], [2.167, 5.34, 20.232], [1.794, 2.55, 19.756], [4.353, 7.532, 16.016], [9.178, 2.878, 16.721], [6.655, 6.977, 17.308], [7.151, 5.262, 19.506], [9.548, 6.465, 14.82]]}, "structure_after_r2SCAN": {"cell_angstrom": [10.5, 10.5, 30.0], "elements": "Si Si O O Si O O Si O Si Si Si O O O O Si Si O O O O Si O O O O O Si O Si O O O O O Si O Si O Si O O O O O O O O O Si O Si Si Si Si O Si O O O O O Si Si O O O O O O Si O Hf O Hf O O O O O O O O O Hf O Hf Hf O O O O O O Hf Hf O Hf Hf O O O O O O Hf Hf O Hf Hf Hf O O Hf O Hf O O Hf O Hf O O Hf Hf O Hf O O O O O O Hf O O O O Hf O Hf O O O O O Gd Gd O O O O Gd Ra Gd Ra O O Gd O O Gd", "tags": "0110000100011010001011010101101001010110101110000001011100011110110101012221211111212112122112121111211222211121222122222222121122211122112211111111111111111111111", "positions_angstrom": [[4.136, 7.156, 6.534], [7.948, 8.793, 13.306], [6.604, 9.546, 13.63], [8.192, 3.64, 8.852], [0.783, 10.255, 6.186], [3.46, 0.611, 9.218], [5.888, 6.121, 8.752], [3.94, 7.605, 12.221], [10.328, 5.417, 8.13], [1.398, 2.364, 6.679], [1.23, 7.497, 6.105], [2.108, 9.841, 12.74], [7.691, 7.142, 13.092], [1.045, 3.868, 6.255], [3.568, 4.973, 10.955], [9.166, 0.664, 9.051], [3.33, 0.616, 7.61], [4.938, 7.411, 9.149], [1.667, 0.515, 17.236], [4.761, 0.127, 7.071], [5.226, 2.978, 10.88], [9.154, 4.999, 10.889], [5.347, 4.935, 7.73], [2.736, 0.627, 11.938], [4.253, 4.158, 8.639], [8.876, 8.813, 14.673], [7.31, 9.97, 7.286], [1.429, 6.241, 9.925], [10.155, 8.251, 11.454], [4.71, 5.647, 6.414], [8.704, 3.526, 10.371], [0.608, 2.029, 8.06], [0.932, 1.259, 5.55], [1.041, 0.571, 10.116], [3.703, 7.352, 8.092], [2.573, 6.734, 12.35], [5.804, 9.42, 7.355], [2.661, 2.719, 10.286], [10.081, 5.213, 12.186], [8.168, 1.87, 6.905], [10.464, 1.499, 9.424], [9.794, 10.191, 6.782], [7.695, 2.82, 11.397], [5.919, 2.647, 13.484], [3.488, 8.987, 12.904], [0.265, 6.257, 5.661], [1.03, 7.616, 7.734], [5.348, 8.243, 6.287], [2.071, 10.156, 7.204], [5.714, 8.797, 8.858], [7.937, 3.423, 7.278], [10.084, 2.69, 10.415], [8.584, 0.428, 7.529], [2.526, 1.114, 10.432], [3.978, 3.651, 10.146], [2.159, 5.669, 11.22], [6.418, 3.913, 7.102], [10.377, 4.962, 6.568], [2.784, 7.264, 5.677], [4.403, 7.586, 10.662], [8.892, 9.115, 11.999], [6.44, 4.929, 12.198], [9.659, 4.623, 13.587], [0.256, 6.779, 8.899], [6.294, 3.294, 12.093], [1.033, 9.033, 11.795], [2.973, 2.084, 6.981], [9.924, 7.792, 9.875], [0.846, 8.879, 5.334], [1.139, 4.665, 12.012], [8.918, 4.305, 6.323], [6.428, 6.112, 13.284], [3.554, 0.35, 24.517], [10.174, 7.347, 23.053], [6.04, 2.098, 22.753], [8.842, 5.682, 20.53], [6.037, 5.597, 22.76], [4.907, 7.421, 20.937], [5.104, 0.559, 16.395], [9.905, 5.604, 18.905], [7.874, 7.71, 19.554], [3.768, 4.606, 15.506], [0.788, 9.096, 22.761], [4.969, 8.967, 18.81], [0.786, 5.598, 22.766], [5.156, 5.75, 16.293], [10.178, 0.46, 20.873], [2.261, 2.098, 24.145], [9.177, 9.674, 16.616], [8.802, 3.846, 24.522], [8.763, 2.103, 22.558], [10.038, 9.71, 18.547], [7.74, 0.12, 20.156], [3.516, 2.105, 22.561], [4.522, 2.185, 18.713], [10.173, 3.848, 23.05], [3.545, 1.959, 20.448], [1.086, 6.276, 15.22], [1.269, 1.27, 15.484], [8.7, 1.978, 20.4], [6.038, 9.097, 22.758], [9.633, 7.691, 16.814], [9.747, 2.07, 18.68], [3.514, 9.096, 22.564], [3.552, 3.847, 24.52], [8.76, 5.597, 22.565], [2.26, 5.596, 24.15], [3.627, 9.043, 20.411], [1.464, 10.21, 14.167], [9.105, 9.179, 20.301], [2.259, 9.096, 24.148], [0.913, 0.906, 19.062], [8.802, 0.35, 24.512], [8.801, 7.348, 24.523], [7.508, 9.096, 24.146], [9.978, 7.349, 20.998], [10.176, 0.348, 23.045], [6.361, 3.846, 24.571], [3.511, 5.597, 22.563], [7.51, 2.098, 24.142], [3.551, 7.347, 24.518], [4.926, 0.348, 23.047], [6.363, 0.35, 24.571], [1.111, 3.846, 24.577], [5.865, 7.197, 19.185], [7.508, 5.596, 24.148], [7.395, 9.918, 17.142], [5.664, 3.86, 18.96], [1.113, 0.349, 24.571], [1.111, 7.35, 24.581], [6.36, 7.348, 24.574], [0.573, 3.152, 15.864], [4.828, 0.372, 20.876], [4.672, 5.687, 18.44], [4.923, 3.847, 23.046], [8.762, 9.094, 22.563], [4.634, 3.727, 20.818], [2.404, 0.155, 20.164], [0.788, 2.099, 22.758], [4.923, 7.345, 23.047], [7.154, 2.558, 19.322], [8.516, 6.395, 17.718], [2.387, 7.896, 19.536], [9.6, 3.845, 20.957], [6.495, 5.633, 14.799], [8.765, 5.076, 16.348], [2.756, 2.232, 14.662], [1.827, 4.414, 14.504], [4.837, 2.504, 15.371], [9.701, 0.917, 15.825], [5.098, 6.996, 13.11], [10.235, 6.854, 12.331], [6.016, 3.826, 16.971], [5.777, 9.175, 15.662], [2.037, 8.117, 16.893], [5.998, 0.478, 18.649], [2.118, 5.402, 20.136], [1.837, 2.599, 19.653], [4.355, 7.526, 15.965], [9.139, 2.958, 16.732], [6.653, 7.064, 17.235], [7.126, 5.356, 19.475], [9.544, 6.526, 14.782]]}, "run_times": ["melt and quench of 2 cells with the learned potential PET-MAD, 64 runs (163 atoms): 2,218 to 5,334 s each on 4 vCPUs (AMD EPYC, Intel Xeon).", "r²SCAN relaxation in VASP, 128 runs (163 atoms): 1,166 to 4,806 s each on 16 vCPUs (AMD EPYC, Intel Xeon).", "HSE06 single point in VASP, 4 runs (163 atoms): 1,309 to 2,585 s each on 16 vCPUs (AMD EPYC, Intel Xeon)."]}